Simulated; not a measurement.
{"formula": "MnB4", "space_group": "Pnnm", "property": "altermagnetism and spin splitting", "method": {"name": "r²SCAN", "program": "The DFT code and BoltzTraP2 26.3.1", "known_error": "Its classing of a given order agreed with a second analysis for all 137 antiferromagnets in our tests, and r²SCAN overstated the largest splitting by 40% in the one metal that we set against photoemission (Yang et al., arXiv:2405.12575)."}, "notes": ["A mean splitting is over a k-mesh with points where symmetry allows no splitting, which in our tests made it typically 5% too low, and can hide most of a small one.", "The search can miss an order that alternates from cell to cell, which would be no altermagnet. In our tests on 166 altermagnets that such a search had put below all other sorts of order, a missed one cut that lead by over 25% in a quarter of them, and lay below the altermagnet in two.", "The remaining notes are on the crystal's structure and ground state.", "r²SCAN can give a metal moments that are too large, or that the real one lacks, and can choose the wrong order."], "caution": "Some of these results are doubtful; see the notes after them.", "structure": {"cell": {"a": 4.594, "b": 5.336, "c": 2.938}, "sites": [["Mn", "2a", 0, 0, 0], ["B", "4g", 0.1666, 0.3691, 0], ["B", "4g", 0.2345, 0.6835, 0]], "relaxed_in": "r²SCAN", "starting_structure": "a calculated one from the Materials Project"}, "values": {"is_altermagnet": true, "largest_spin_moment_within_a_sphere_μB": 0.73, "wave_type": "d", "mean_splitting_in_the_top_1_eV_of_filled_states_eV": 0.038, "mean_splitting_in_the_bottom_1_eV_of_empty_states_eV": 0.11, "largest_splitting_in_those_filled_states_eV": 0.252, "largest_spin_polarisation_of_a_current_percent": null, "is_clearly_below_other_sorts_of_order": null, "best_other_order_less_best_altermagnet_meV_per_magnetic_atom": 4.7}, "ground_state": {"method": "r²SCAN", "program": "dft", "energy_above_hull_meV_per_atom": 0, "magnetic_order": "antiferromagnetic"}, "notes_on_the_results": {"notes": ["In the calculated order, spins are parallel out to 2.94 Å, and opposed in all of the Mn–Mn pairs at 3.81 Å and in none at 4.59 Å. The real crystal's pattern can be another.", "It is an altermagnet, of d-wave type. No translation or inversion takes one spin's atoms to the other's, but a twofold screw rotation does. So the two spins' bands are split, with a sign that changes across two surfaces through Γ. Of the orders that were searched, the best that isn't an altermagnet lies 4.7 meV per Mn higher. That compares the best order of each sort on the structure and k-points of the search's rougher runs, and so leaves out what each gains by relaxing.", "The splittings leave out spin–orbit coupling, and are between each band and the same band of the other spin at its k-point. The largest splitting found in the top 1 eV of the filled states is 0.25 eV, between −1.23 and −0.98 eV from the Fermi level, at a point near k = (0.3, 0.17, 0). Bands are paired in order of energy, which understates a splitting where they cross. By BoltzTraP2, at 300 K and with one relaxation time for both spins, a current is polarised by 3% at most, which is less than the k-mesh resolves. Here k is in the reciprocal axes of the conventional cell.", "The remaining notes are on the crystal's structure and ground state.", "The crystal's relaxation began in space group P2_1/c with 20 atoms in the primitive cell, and ended within 0.03 Å of the higher symmetry of space group Pnnm."]}, "run_times": {"this_property": ["BoltzTraP2, band interpolation and Boltzmann transport for one spin (10 atoms, 2 bands, 732 irreducible k-points): 6 s on 16 vCPUs (Intel Xeon)."]}}